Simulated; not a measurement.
{"formula": "CsCdPO4", "space_group": "P2_1", "property": "effective masses", "method": {"name": "r²SCAN without spin–orbit coupling or phonons, as the bare bands' conductivity masses, averaged over each edge's carriers at 300 K", "program": "The DFT code and BoltzTraP2 26.3.1", "known_error": "We have no test on bands as narrow as its holes', whose masses depend strongly on the functional, and whose real carriers often hop as small polarons, while in our tests the electrons' masses of 12 semiconductors were 8% off HSE06's."}, "notes": ["A carrier's mass is the harmonic mean over directions.", "The distance to the next band is the least at one k-point, among the states within 0.1 eV of the edge.", "Values are capped at 50 mₑ. A heavier mass is only rough, and the interpolation's noise can make it far too light.", "Coordinates of k are in the reciprocal axes of the conventional cell.", "The remaining notes are on the crystal's structure and ground state.", "The gap in r²SCAN is typically 20 to 30% too narrow, by our tests."], "values": {"electron_mass_mₑ": 0.51, "electron_masses_by_direction_mₑ": {"along b": 0.49, "at 20° from a": 0.5, "at 20° from the normal to the ab plane": 0.54}, "electron_density_of_states_mass_mₑ": 0.5, "effective_density_of_conduction_states_at_300_K_per_cm3": 8.9e+18, "conduction_bottom_at": "Γ", "distance_to_the_next_conduction_band_eV": 1.25, "hole_mass_mₑ": 5.5, "hole_masses_by_direction_mₑ": {"along b": 1.9, "along c": 35, "along a": "over 50"}, "hole_density_of_states_mass_mₑ": 6.7, "effective_density_of_valence_states_at_300_K_per_cm3": 4.4e+20, "valence_top_at": "zone-boundary point k = (0.5, 0, −0.5)", "distance_to_the_next_valence_band_eV": 0.12}, "structure": {"cell": {"a": 9.136, "b": 5.669, "c": 9.546, "beta": 90.18}, "sites": [["Cs", "2a", 0.1807, 0, 0.4847], ["Cs", "2a", 0.3219, 0.9569, 0.9844], ["Cd", "2a", 0.0949, 0.4502, 0.1628], ["Cd", "2a", 0.4272, 0.5101, 0.6584], ["P", "2a", 0.1019, 0.4498, 0.8109], ["P", "2a", 0.4159, 0.4709, 0.3068], ["O", "2a", 0.0486, 0.0736, 0.1833], ["O", "2a", 0.079, 0.1863, 0.774], ["O", "2a", 0.1826, 0.4722, 0.9528], ["O", "2a", 0.1954, 0.5659, 0.6951], ["O", "2a", 0.2512, 0.5163, 0.3322], ["O", "2a", 0.4375, 0.2558, 0.2095], ["O", "2a", 0.4887, 0.6892, 0.2418], ["O", "2a", 0.4911, 0.3994, 0.4472]], "relaxed_in": "r²SCAN", "starting_structure": "a measured one from the Crystallography Open Database"}, "ground_state": {"method": "r²SCAN", "program": "dft", "energy_above_hull_meV_per_atom": 0, "magnetic_order": "none"}, "notes_on_the_results": {"notes": ["Holes, whose edge lies at the zone-boundary point k = (0.5, 0, −0.5): 1.95 mₑ along b, 35.1 along c and 1100 along a, with a harmonic mean of 5.54. Their density-of-states mass, with all bands and valleys, is 6.74 mₑ. At the edge's own wavevector, the next band lies 0.24 eV lower. Among the states within 0.1 eV of the edge, that vertical distance falls to about 0.12 eV."]}, "run_times": {"this_property": ["r²SCAN single point with band energies, 5 runs (28 atoms, 24 k-points): from 27 s (bands at 39 k-points) to 87 s (bands at 320 k-points) on 16 vCPUs (AMD EPYC), summing to 5.0 min.", "BoltzTraP2, band interpolation and Boltzmann transport (28 atoms, 9 bands, 344 irreducible k-points): 5 s on 4 vCPUs (AMD EPYC).", "Together these used 80 vCPU-minutes."]}}